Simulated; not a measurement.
{"formula": "LiMg4Os2H13", "space_group": "P6_3/mmc", "property": "point defect", "of": {"defect": "Al on Mg's site", "site": ["Mg", "4e", 0, 0, 0.1493]}, "method": {"name": "r²SCAN supercell at one k-point, searched from several starting structures in PBEsol, corrected for its size, and set against HSE06's band edges", "program": "VASP 6.6.1, with our DFT code for the band edges and the permittivity, and pydefect 0.10.1 for the correction"}, "notes": ["Charges from +1 to −1 were calculated, in a supercell of 160 atoms whose images lie 9.4 Å apart. There, at one mean-value k-point, away from Γ, VASP relaxed eleven defect structures with PBEsol, and then, with r²SCAN, the best at each charge that the defect held. A relaxation stops, often at its first step in the second functional, once it is predicted to gain under 4 meV more in the first or 8 meV in the second, and that gain is counted. One that runs out of steps may have up to 50 meV left. The size correction (after Kumagai and Oba) uses a static permittivity of 8.5 to 18.9 by axis. Of two sites it is on the one that is lowest at a charge of +1, by 0.43 eV in PBEsol. Its other charges were started only there, and on another site its levels may differ.", "Only the nearest neighbours are listed, so longer bonds may be left out. In such a compound of Os, HSE06's gap may be too wide as well as too narrow, and the levels' depths err with it. The edges' error also passes into the formation energies of charged states, and of those with a shallow or localised carrier.", "The remaining notes are on the crystal's structure and ground state.", "The gap in r²SCAN is typically 20 to 30% too narrow, by our tests.", "With spin–orbit coupling a gap in r²SCAN is usually too narrow, so it needn't be nearer the real one than the gap without."], "caution": "Some of these results are doubtful; see the notes after them.", "structure": {"cell": {"a": 4.696, "c": 18.359}, "sites": [["Li", "2c", "1/3", "2/3", 0.25], ["Mg", "4e", 0, 0, 0.1493], ["Mg", "4f", "1/3", "2/3", 0.5525], ["Os", "4f", "1/3", "2/3", 0.1046], ["H", "2b", 0, 0, 0.25], ["H", "12k", 0.1648, 0.3296, 0.0514], ["H", "12k", 0.4992, 0.9984, 0.1604]], "relaxed_in": "r²SCAN", "starting_structure": "a calculated one from the Materials Project"}, "values": {"host_band_gap_eV": 4.59, "stable_charges": [1, 0], "further_charges_may_be_stable": true, "transition_levels": [{"charges": "+1/0", "above_valence_band_eV": null, "below_conduction_band_eV": null}], "formation_energy_with_fermi_level_at_valence_band_top_eV": {"+1": -0.82, "0": null}, "formation_energy_with_fermi_level_in_mid_gap_eV": 1.48, "growth_for_these_energies": {"chemical_potentials_from_elements_at_0_K_eV": {"Al": -0.78, "Mg": 0.0}, "in_equilibrium_with": ["elemental Mg", "solid OsAl₂ from the Materials Project", "solid Li₄OsH₆ from the Materials Project", "solid Mg₂OsH₄ (structure by analogy)"]}}, "ground_state": {"method": "r²SCAN", "program": "our DFT code", "energy_above_hull_meV_per_atom": 0, "magnetic_order": "none"}, "notes_on_the_results": {"notes": ["Aligned by the mean electrostatic potential, HSE06's valence-band top lies 0.60 eV below r²SCAN's, and its conduction-band bottom 0.28 eV above r²SCAN's, whose gap is 3.71 eV with the supercell's settings. These values leave out spin–orbit coupling, which narrows the ground state's gap by 0.13 eV. Unless it is said below, a deep level stays put while those edges move, so its depth changes by that edge's shift.", "The level (+1/0) isn't settled: at a charge of 0, the search for a trapped electron found only one that has at most a quarter of its orbital on any one atom, and whose depth this method can't give. Such a carrier can still be a small polaron that one atom shares with its neighbours. By r²SCAN or r²SCAN+rVV10, with the self-interaction taken out, most that we examined had over two thirds of their orbital on seven atoms. It isn't known whether the defect can turn negative.", "At a charge of +1, it has 4 H at 1.70 to 2.20 Å, where Mg had 4 H at 1.85 to 2.24 Å.", "By these energies the crystal can't form from H₂ at 1000 K and 1 bar (−0.71 eV for H), so the growth that needs the least of that gas is taken, whether or not it is the best.", "At a charge of −1 the extra electrons spread widely from each of the search's usual starting structures that settled in PBEsol, whose conduction band lies too low. So four distorted starting structures were relaxed again at a k-point where that band lies 0.22 eV higher. None gave a settled structure with those electrons localised in the gap. A DX centre isn't ruled out.", "These further numbers aren't settled. A state at a charge of 0 isn't counted, since a carrier might trap itself more deeply. A state at a charge of −1 isn't counted, since a carrier is too loosely held for this method to be trusted on its energy. If they are counted, then by r²SCAN's own states, at +1, 0 and −1, (+1/0) lies 0.14 eV below the conduction-band bottom, and (0/−1) lies 0.05 eV below the conduction-band bottom. A carrier in a wide orbital is counted from its band edge there, and moves with it from r²SCAN to HSE06. The energy of an electron in a wide orbital depends on the cell. At its one k-point, the perfect crystal's lowest empty level lies 0.26 eV above the conduction-band bottom. At a charge of 0 the search for a trapped electron found one that is bound by 0.55 eV, but only 19% of it lies on its leading atom. The distortion that traps the electron costs 0.60 eV, so that its light would peak at 3.44 eV.", "These numbers aren't settled, and are only for information. With the Fermi level at the valence-band top, the formation energy came out at 3.71 eV or less at a charge of 0. A bound isn't a run's energy, but that of the next charge with a weakly bound carrier added.", "With the Fermi level less than 0.82 eV above the valence-band top its energy is below zero, so it would form until it had pushed the Fermi level back."], "on_the_method": {"known_error": "Twenty donors' levels were 0.15 eV from measured ones on average, but the seven deeper than 0.1 eV were 0.4 off and the worst 1.4; formation energies were 0.5 eV off for Schottky and Frenkel pairs, nearly all in halides, and a like calculation of neutral oxygen vacancies was 0.8 eV off."}}, "run_times": {"this_property": ["Our DFT code, HSE06 single point with band energies (40 atoms, 16 k-points, bands at 1 k-point): 35 s on 16 vCPUs (AMD EPYC).", "Our DFT code, r²SCAN single point with band energies (40 atoms, 72 k-points, bands at 4 k-points): 14 s on 4 vCPUs (AMD EPYC).", "Our DFT code, r²SCAN DFPT Γ-point phonons, permittivity and Born charges with their ground state (40 atoms, 50 k-points, further k-points of its own for the field's response): 68 s on 16 vCPUs (AMD EPYC).", "pydefect, finite-size charge corrections, 16 runs: 2 to 13 s each on 4 vCPUs, summing to 75 s.", "Its runs, timed or not, include those on the perfect crystal, and any on an element, but not those behind its hull of competing phases."]}}